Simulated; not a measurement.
{"molecule": "AlCl(OiPr)", "what": "The cross section and rate for the ionisation of chloro(isopropoxo)aluminium by electrons, with its polarisability, in the gas", "formula": "C3H7AlClO", "ligands": {"OiPr": "isopropoxo"}, "about": "Each species is calculated as one molecule in vacuum, in its lowest form found. Molecules are chosen to fill series, and some have never been made.", "series": ["The ions of MCl(OiPr), in the gas", "The ions of Al(OiPr)X, in the gas", "The ions of AlClX, in the gas", "The ions of AlClₙ(OiPr), in the gas", "The ions of AlCl₂₋ₙ(OiPr)ₙ, in the gas"], "method": {"structure": "The lowest form found of the neutral, a doublet, from starts that the learned potential OrbMol-v2 proposed. It was relaxed in ωB97X-D3(BJ), in PySCF.", "cross_section": "The binary-encounter-Bethe (BEB) model of Kim and Rudd (Phys. Rev. A 50, 3954), a formula with no fitted constant, on the binding and kinetic energies of Hartree–Fock orbitals from PySCF 2.15.1. Those are in def2-TZVP. The level with the largest share (95%) of the orbital that ωB97X-D3(BJ)'s ion lacks is moved to ωB97M-V's vertical ionisation energy, as is any that lies above that, and the others keep Hartree–Fock's energies, which are often too deep. The rates depend strongly on those levels, so they're rougher than the peak. It's the total over all the ions that a collision gives, but leaves out excitation followed by autoionisation. Orbitals of like energies are listed together. Atoms beyond Ne have that basis uncontracted, and SBKJC core potentials, after Huo and Kim (Chem. Phys. Lett. 319, 576). Ionisation from those cores is left out.", "on_G₀W₀'s_levels": "The same sum, on ωB97X-D3(BJ)'s orbitals in that basis, with their binding energies from PySCF's G₀W₀ (density-fitted, by analytic continuation), and with no level moved. Each estimates a band of the photoelectron spectrum, without spin–orbit coupling, though beyond about 20 eV a real band often breaks up into satellites. Levels that DFT puts deeper than 40 eV only keep DFT's energies, and are marked so. A level's make-up is Löwdin's, in the free atoms' orbitals. Each spin has levels of its own, which only roughly stand for the ion's multiplets.", "dipole_and_polarisability": "ωB97M-V without its VV10 term, in PySCF, with all electrons in x2c-TZVPPall and diffuse functions. The polarisability is the electronic part alone, from the dipole in small static fields."}, "checks_against_measurements": ["On 13 measured peak cross sections of main-group molecules (etchants, CO2 and halides of Si, Ga, Ge and Sn), BEB on Hartree–Fock's levels is off by a mean of 1.54 Å² (20.6%), and it misses the limits that were set beforehand (20% in values, 50% in their differences, and 85% of those with the right sign). Its mean signed error is -9.8%, and its largest is 3.71 Å². Its differences between related molecules are 38% off, and 10 of the 11 that are clearly not zero have the right sign. On those 13, BEB on G₀W₀'s levels is off by 22.7%, and misses the limits too. On 7 more (alcohols, oxides of nitrogen and C2H2), which are too few to judge, the two are off by 12.5% and 20.6%, or 16.1% and 19.5% with a rough value for SiMe4.", "The rates, and the cross sections away from the peak, aren't checked.", "On 240 measured photoelectron bands up to 20 eV, of 50 small closed-shell molecules with no metal (matched in order), G₀W₀ is off by a mean of 0.24 eV (1.6%) and at most 1.0 eV, which passes the limit of 3% that was set beforehand. On 58 measured first bands of closed shells, many with heavy atoms, G₀W₀ is off by a mean of 0.15 eV (1.3%) and at most 0.5 eV, which passes the limit of 3% that was set beforehand. Radicals' aren't checked.", "On 16 measured polarisabilities (of hydrides, halides, three metallocenes and OsO4), ωB97M-V is off by a mean of 0.31 Å³ (3.6%), which passes the limit of 6% that was set beforehand, as do its trends. It had no case like this one, so this counts as unchecked."], "vertical_ionisation_energy_eV": {"ωB97M-V": 8.26, "PBE0-D3(BJ)": 8.46, "r²SCAN-D4": 8.47, "B2GP-PLYP-D3(BJ)": 8.35, "CCSD(T)": 8.35}, "Hartree–Fock_orbitals_[binding_eV,kinetic_eV,electrons]": [[9.0, 14.4, 1, "moved to the ionisation energy"], [11.9, 41.7, 2], [12.0, 48.7, 2], [12.7, 23.2, 2], [12.8, 25.9, 2], [13.9, 33.7, 3], [14.2, 28.6, 1], [14.2, 36.3, 1], [14.7, 27.5, 3], [15.3, 31.6, 1], [15.5, 26.9, 1], [16.3, 35.6, 2], [17.3, 36.5, 2], [17.8, 33.1, 2], [21.9, 39.4, 2], [25.5, 35.1, 2], [28.3, 40.4, 2], [29.1, 14.3, 2], [36.1, 68.3, 2], [305.9, 436.0, 6], [558.8, 794.4, 2]], "BEB_cross_section_Å²": {"10 eV": 0.285, "12 eV": 0.596, "15 eV": 1.92, "20 eV": 5.31, "30 eV": 10.2, "50 eV": 14.2, "70 eV": 15.0, "100 eV": 14.6, "200 eV": 11.5, "500 eV": 6.74, "1000 eV": 4.08}, "its_peak": {"eV": 74, "Å²": 15.0}, "BEB_rate_coefficient_for_Maxwellian_electrons_m³_per_s": {"kT = 2 eV": {"value": 4.2e-16, "with_the_methods'_highest_and_lowest_ionisation_energies": [3.8e-16, 4.2e-16]}, "kT = 3 eV": {"value": 3e-15, "with_the_methods'_highest_and_lowest_ionisation_energies": [2.9e-15, 3e-15]}, "kT = 5 eV": {"value": 1.9e-14, "with_the_methods'_highest_and_lowest_ionisation_energies": [1.9e-14, 1.9e-14]}, "kT = 10 eV": {"value": 1e-13, "with_the_methods'_highest_and_lowest_ionisation_energies": [1e-13, 1e-13]}}, "on_G₀W₀'s_levels": {"G₀W₀_levels_[binding_eV,kinetic_eV,electrons,make-up]": [[8.7, 15.8, 1, "46% Al 3s, 31% Al 3p"], [10.8, 50.3, 4, "53% O 2p, 23% C 2p"], [12.1, 23.7, 4, "85% Cl 3p"], [13.1, 34.7, 4, "48% C 2p, 33% H 1s"], [13.6, 30.0, 2, "46% Cl 3p, 22% C 2p"], [14.0, 27.4, 2, "58% C 2p, 36% H 1s"], [14.3, 28.6, 1, "32% C 2p, 24% Cl 3p"], [14.5, 24.8, 1, "36% Cl 3p, 26% C 2p"], [15.0, 34.1, 2, "59% C 2p, 20% O 2p"], [16.0, 34.4, 2, "53% C 2p"], [16.5, 33.8, 2, "49% C 2p, 24% O 2p"], [19.8, 40.6, 2, "25% C 2s, 24% H 1s"], [22.6, 36.0, 2, "48% C 2s, 32% H 1s"], [24.7, 14.4, 2, "86% Cl 3s"], [24.7, 42.2, 2, "52% C 2s, 22% H 1s"], [30.6, 68.0, 2, "63% O 2s"], [279.9, 435.5, 6, "99% C 1s", "DFT's"], [522.5, 793.8, 2, "100% O 1s", "DFT's"]], "BEB_cross_section_Å²": {"10 eV": 0.176, "12 eV": 0.633, "15 eV": 2.47, "20 eV": 6.39, "30 eV": 11.8, "50 eV": 16.0, "70 eV": 16.8, "100 eV": 16.2, "200 eV": 12.7, "500 eV": 7.38, "1000 eV": 4.45}, "its_peak": {"eV": 71, "Å²": 16.8}, "BEB_rate_coefficient_for_Maxwellian_electrons_m³_per_s": {"kT = 2 eV": 4.3e-16, "kT = 3 eV": 3.5e-15, "kT = 5 eV": 2.3e-14, "kT = 10 eV": 1.2e-13}, "agreement": "Its first level, at 8.71 eV, is 5% above ωB97M-V's vertical ionisation energy. Its peak is 12% above that on Hartree–Fock's levels, and its rate at kT = 3 eV is 15% above theirs."}, "in_ωB97M-V": {"dipole_moment_D": 1.22, "mean_polarisability_Å³": 13.0}, "atoms_in_ωB97X-D3(BJ)_Å": "Al 0.000 0.000 0.000; Cl -0.625 0.314 2.001; C 3.088 -0.880 1.294; C 2.875 0.215 0.256; C 2.947 1.613 0.861; O 1.629 0.030 -0.408; H 3.012 -1.874 0.827; H 2.330 -0.807 2.091; H 4.083 -0.792 1.758; H 3.655 0.124 -0.522; H 3.937 1.795 1.309; H 2.772 2.377 0.087; H 2.186 1.730 1.650", "run_times": ["ωB97X-D3(BJ) relaxations of a neutral species, with its vibrations, and its single points in four functionals and with spin–orbit coupling, and its ions at that structure, its Hartree–Fock orbitals and its dipole in small fields, in PySCF (13 atoms): 468 s on 8 vCPUs (AMD EPYC).", "ωB97X-D3(BJ) single points of a neutral and its cation, with the neutral's Hartree–Fock orbitals and G0W0 levels, in PySCF (13 atoms): 157 s on 4 vCPUs (Intel Xeon)."]}